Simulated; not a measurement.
{"formula": "LiMnI4", "space_group": "P2/m", "property": "band gap", "method": {"name": "HSE06, without phonons or spin–orbit coupling", "program": "dft", "known_error": "In our tests HSE06 and r²SCAN disagreed on which magnets are half-metals, as on Co₂MnSi and Co₂FeSi, and we have no test of one spin's gap against measurement."}, "notes": ["HSE06 exaggerates a metal's splitting of the spins, and can make a half-metal of one that really has no such gap, or no moments.", "The calculation keeps the crystal's symmetry, so it could miss a gap that needs orbitals or charges to order, or atoms to pair.", "The remaining notes are on the crystal's structure and ground state.", "r²SCAN+U+rVV10 can choose the wrong magnetic order, or give one to a crystal that really has none."], "caution": "The crystal's structure or ground state is in some doubt; see the notes after the results.", "values": {"band_gap_eV": 0.0, "gap_of_one_spin_eV": 3.17, "sizes_of_the_largest_moments_within_atomic_spheres_μB": {"Mn": 4.36, "I": 0.12}}, "structure": {"cell": {"a": 7.057, "b": 4.11, "c": 6.933, "beta": 107.59}, "sites": [["Li", "1a", 0, 0, 0], ["Mn", "1e", 0.5, 0.5, 0], ["I", "2m", 0.2593, 0, 0.7478], ["I", "2n", 0.2552, 0.5, 0.244]], "relaxed_in": "r²SCAN+U+rVV10 (U = 1.7 eV on Mn)", "starting_structure": "a calculated one from the Alexandria database"}, "ground_state": {"method": "r²SCAN+U+rVV10", "program": "dft", "energy_above_hull_meV_per_atom": 74, "band_gap_eV": 0.0, "band_gap_with_spin_orbit_eV": 0.0, "magnetic_order": "ferromagnetic"}, "notes_on_the_results": {"notes": ["It is a half-metal in HSE06: the minority spin has a gap of 3.17 eV, with the Fermi level about 0.2 eV above the gap's lower edge.", "In r²SCAN+U+rVV10 it isn't a half-metal.", "The remaining notes are on the crystal's structure and ground state.", "The crystal comes out as a metal with its U, which suits insulators: a U favours moments, and an order of charges or orbitals that would open a gap can be missed.", "Spin–orbit coupling takes the ground state's density of states at the Fermi level from 0.49 to 0.60 per eV per atom."]}, "run_times": {"this_property": ["HSE06 single point with band energies, 2 runs (6 atoms, 80 k-points, bands at 12 k-points, spin-polarised): 43 to 48 s each on 16 vCPUs (Intel Xeon).", "PBEsol+U single point, 2 runs (6 atoms, 18 k-points, spin-polarised): 5 to 7 s each on 4 vCPUs (Intel Xeon).", "PBEsol+U search for the lowest filling of the orbitals (6 atoms, 18 k-points, spin-polarised, light settings): 6 s on 4 vCPUs (Intel Xeon).", "Together these used 25 vCPU-minutes."]}}